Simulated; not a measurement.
{"formula": "Ni2Pt6Al", "space_group": "P4_2/mnm", "property": "magnetocrystalline anisotropy and orbital moments", "method": {"name": "r²SCAN with spin–orbit coupling, in the projected form, by second variation, summed by tetrahedra, without the spins' canting", "program": "dft", "known_error": "On 20 ferromagnetic metals in our tests, given their measured structures and orders, it had the measured easy direction for 16 and the anisotropy constant within a factor of two for 10, but another order can reverse its sign. r²SCAN has no unique form for spins that can tilt. On 60 random magnets with small cells, in the DFT code but with smearing, older PAW data and coarser k-meshes, the spin–orbit part in its multicollinear form, which we trust less, differed from the projected form's by a median of 21%, and had the other sign for 6."}, "notes": ["The anisotropy field is 2K/M, the magnetic hardness is √(K/μ₀M²), and the bound on the energy product is for a coercivity as large as that field.", "The anisotropy is for 0 K, and includes the dipolar energy. We haven't tested the orbital moments against measurements.", "An element's sites are numbered as they come in the structure.", "The remaining notes are on the crystal's structure and ground state.", "r²SCAN can give a metal moments that are too large, or that the real one lacks, and can choose the wrong order."], "caution": "Some of these results are doubtful; see the notes after them.", "values": {"anisotropy_constant_MJ_per_m3": 0.55, "anisotropy_energy_meV_per_magnetic_atom": 0.22, "easy_axis": "c", "direction_is_clear_of_the_k_point_error": true, "anisotropy_field_T": 6.1, "magnetic_hardness_parameter": 3.64, "bound_on_the_energy_product_kJ_per_m3": 10, "spin_magnetisation_T": 0.23, "orbital_moments_μB": {"spins along c": {"Ni": 0.002, "Pt1": 0.041, "Pt2": 0.037}, "spins along [110]": {"Ni": 0.013, "Pt1": 0.022, "Pt2": 0.041}}}, "structure": {"cell": {"a": 8.046, "c": 3.907}, "sites": [["Ni", "4f", 0.3212, 0.3212, 0], ["Pt", "4g", 0.3536, 0.6464, 0], ["Pt", "8i", 0.0089, 0.6764, 0], ["Al", "2a", 0, 0, 0]], "relaxed_in": "r²SCAN", "starting_structure": "a calculated one from the Alexandria database"}, "ground_state": {"method": "r²SCAN", "program": "dft", "energy_above_hull_meV_per_atom": 11, "magnetic_order": "ferromagnetic"}, "notes_on_the_results": {"notes": ["Spin–orbit coupling is added to the collinear state by second variation. In r²SCAN the spin moments within atomic spheres are Ni 0.92, Pt1 0.12, Pt2 0.15 μB.", "The easy axis is c. Spins at right angles to it, along [110], cost 0.218 meV per magnetic atom more, so K = 0.55 MJ/m³, to within about 0.16 from the k-points and how they are summed.", "In meV per magnetic atom, the energy along [110] less that along c is made of +0.343 from spin–orbit coupling in second variation with smearing, −0.125 from removing the smearing and +0.000 from the dipolar fields between the atoms (without a sample's shape). Half the change in each element's spin–orbit energy is Ni −0.348, Pt +0.756, Al +0.000. That splits what two elements cause together equally between them, and would add up to the first part if second order were exact.", "Orbital moments are means over a site's atoms, projected on orthogonalised (Löwdin) atomic orbitals, in second variation, and positive where parallel to the atom's spin.", "The elements' parts nearly cancel, so second variation may be far off a self-consistent result.", "The dipolar part is summed over the spin density of the run without spin–orbit coupling. It leaves out each atom's field on itself, taking an atom to be all the points that lie nearest to it.", "In its projected form, r²SCAN sees the spin density only along the direction that is being tested, so a tilt of the spins away from that direction has no exchange field. Symmetry lets the spins cant when they lie along some of these directions. The projected form leaves out the energy of that canting, which can exceed the whole anisotropy, and reverse its sign.", "The finest k-mesh has 6,750 points. The directions' energies are summed on it by tetrahedra, which have no smearing but converge more slowly with the k-mesh. The density, the spin and orbital moments and the elements' shares have a Gaussian smearing of 0.1 eV. The PAW data and the cutoff, of 627 eV, are the defaults of the DFT code."]}, "run_times": {"this_property": ["r²SCAN single point (18 atoms, 250 k-points, spin-polarised): 56 s on 8 vCPUs (Intel Xeon).", "NumPy and SciPy, dipolar sum over the spin density: 13 s on 8 vCPUs (Intel Xeon).", "r²SCAN single point with force-theorem magnetic anisotropy, continued from the converged state, 2 runs (18 atoms, 250 k-points, spin-polarised): 14 min (2,000-point k-mesh for the non-self-consistent bands) and 17 min (6,750-point k-mesh for the non-self-consistent bands) on 8 vCPUs (Intel Xeon).", "Together these used 4.4 vCPU-hours."]}}